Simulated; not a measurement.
{"formula": "Ti2NbMn", "space_group": "P4/mmm", "property": "optical response and colour of a metal", "method": {"name": "r²SCAN", "program": "dft", "known_error": "In our tests on 21 metals, its reflectance near 633 nm missed the measured one by 4 percentage points in the median, but by 19 to 28 in copper, TiN and AuAl₂, and in an earlier test by 38 in VN."}, "notes": ["The spectrum is that of independent particles, without local fields or spin–orbit coupling. The free electrons' damping isn't calculated, but taken as 0.1 eV. The transitions between bands are smeared by 0.1 eV, and their lifetimes, which would smooth peaks and dips, are left out.", "A reflectance is a flat surface's at normal incidence, and the colour is that of its mirror reflection in daylight. They and ε are means over polarisations. The film is free-standing and has that mean ε, and the sunlight is AM1.5G. The sphere is far smaller than the wavelength, and a value for a range is a mean over photon energy. The dip is the lowest clear local minimum from 390 to 750 nm, and its place is only rough.", "The lowest plasmon is taken as the first energy at which ε₁ rises through zero with an ε₂ under 2, or under 5 if that zero is sharp. The strongest peak of energy loss can lie far higher. Over 8 eV ε₁ often grazes zero, so the plasmon can be many eV wide, and another zero could have counted. Its energy hasn't been tested against measurement."], "values": {"unscreened_plasma_energy_of_free_electrons_eV": 5.01, "least_unscreened_plasma_energy_over_polarisations_eV": 3.73, "polarisation_of_plasmon_and_onset": "across c", "lowest_plasmon_eV": 10.18, "interband_onset_eV": null, "reflectance_percent": {"450 nm": 60, "550 nm": 56, "633 nm": 57, "650 nm": 57}, "permittivity_at_633_nm": {"ε1": 4.4, "ε2": 28}, "dip_in_reflectance": {"wavelength_nm": 580, "reflectance_percent": 56}, "interband_ε2": {"0.5 eV": 26, "0.75 eV": 55, "1 eV": 42, "1.25 eV": 37, "1.5 eV": 35, "2 eV": 27, "3 eV": 25, "5 eV": 9.6}, "colour_CIELAB": {"L*": 80, "a*": 1, "b*": -3, "C*": 3}, "sunlight_absorbed_by_an_opaque_piece_percent": 39, "daylight_through_a_10_nm_film_percent": 15, "width_of_hyperbolic_range_eV": 0.0, "absorption_of_a_small_sphere_in_water_um2_per_um3": {"400 to 700 nm": 9.2, "700 to 1350 nm": 3.9}, "mean_interband_ε2_from_800_to_2500_nm": 41}, "structure": {"cell": {"a": 2.985, "c": 6.897}, "sites": [["Ti", "2g", 0, 0, 0.2941], ["Nb", "1c", 0.5, 0.5, 0], ["Mn", "1d", 0.5, 0.5, 0.5]], "relaxed_in": "r²SCAN", "starting_structure": "a calculated one from the Alexandria database"}, "ground_state": {"method": "r²SCAN", "program": "dft", "energy_above_hull_meV_per_atom": 32, "magnetic_order": "none"}, "notes_on_the_results": {"notes": ["The free electrons' plasma energy is 5.01 eV (5.5 across c and 3.7 along c). The plasmon is given for light polarised across c, where the crystal conducts best. That polarisation's ε₁ first rises through zero at 1.51 eV, but with an ε₂ of 31 that is too damped to count as a plasmon. The lowest zero that is sharp, or has little loss, is the plasmon at 10.18 eV.", "Up to 8 eV, the mean ε₂ of the transitions between bands has a local peak of 54 at 0.8 eV. For light polarised across c, the ε₂ of the transitions between bands is already over 1 at 0.3 eV, the lowest energy that is looked at, so no onset is given. A clear window, in which it stays under 1 just above the plasmon, is looked for only where the plasmon lies under 5 eV.", "At 633 nm, depending on the polarisation, it reflects 55% across c and 60% along c, a contrast of 5 points.", "The absorption of a small sphere of it in water has no strong, clear peak between 0.5 and 5 eV, but rises to 36 μm² per μm³ by 5 eV. The sphere's plasmon needs ε₁ near −3.5 and a small ε₂.", "From 0.46 eV to 1.51 eV, ε₁ is negative for one polarisation and positive for another, and that is the widest of several such stretches. But to count as hyperbolic it has to be larger in size than ε₂ in both, and no such range is 0.05 eV wide. Within that stretch it comes nearest at 0.56 eV, where ε is −34 + 47i across c and 29 + 44i along c."]}, "run_times": {"this_property": ["r²SCAN single point with independent-particle optics (4 atoms, 968 k-points, 484-point k-mesh for the optics, 67 bands, k·p interpolation between the k-points): 34 s on 4 vCPUs (AMD EPYC)."]}}